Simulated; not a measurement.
{"formula": "TiMoMn4", "space_group": "F-43m", "property": "relaxed structure and formation energy", "method": {"name": "r²SCAN", "program": "dft", "known_error": "On magnetic metals in our tests, it missed measured formation enthalpies by 0.08 eV per atom and volumes by 2% on average. Its competing phases and elements may have used any of our builds. Put on one zero, their energies agreed within 0.13 meV per atom in nine of ten, but about one magnetic run in fifty ended in another state."}, "notes": ["A learned potential took the relaxation's first steps, and DFT finished it. No distortion of lower symmetry was looked for, except any that an order of spins or orbitals brings, so the crystal may be unstable against one.", "The hull is built from a list of measured and predicted phases of these elements, in the same method. Most of those were relaxed by a learned potential and then loosely by DFT, which in a few left the potential's cell as it was.", "In our tests the cohesive energies of 22 transition metals missed by 0.4 eV per atom on average, and a compound carries its elements' errors in proportion.", "The states at the Fermi level are averaged over about 0.1 eV.", "The formation energy is relative to ω-Ti (lower in r²SCAN than its usual form), bcc Mo and antiferromagnetic δ-Mn (lower in r²SCAN than its usual form).", "Our list of phases has no other structure of this formula, so none was compared.", "r²SCAN can give a metal moments that are too large, or that the real one lacks, and can choose the wrong order."], "caution": "Some of these results are doubtful; see the notes after them.", "values": {"formation_energy_eV_per_atom": 0.03, "energy_above_hull_meV_per_atom": 99, "cohesive_energy_eV_per_atom": 3.84, "band_gap_eV": 0.0, "states_at_fermi_level_per_eV_per_atom": 0.77, "unenhanced_sommerfeld_coefficient_mJ_per_K2_per_mol_of_atoms": 1.81, "density_g_per_cm3": 7.21, "volume_Å3_per_atom": 13.96, "magnetic_order": "antiferromagnetic", "kind_of_order_is_decided_in_this_method": true, "net_moment_μB_per_formula_unit": 0.0, "dimensions_of_bonding": 3, "is_polar": false, "nearest_neighbours_Å": {"Mn–Mn": 2.45, "Mo–Mn": 2.88, "Ti–Mn": 2.88}, "neighbours": {"Ti": "12 Mn at 2.88 Å and 4 Mo at 3.01 Å", "Mo": "12 Mn at 2.88 Å and 4 Ti at 3.01 Å", "Mn": "6 Mn (3 at 2.45 and 3 at 2.46 Å), 3 Ti at 2.88 Å and 3 Mo at 2.88 Å [icosahedron]"}, "lowest_mixture_of_other_formulas": [{"formula": "Mn", "share_of_atoms": 0.417}, {"formula": "TiMn2", "space_group": "Cmcm", "share_of_atoms": 0.375, "formation_energy_eV_per_atom": -0.107, "structure_is_from": "the Materials Project"}, {"formula": "TiMo4", "space_group": "R-3m", "share_of_atoms": 0.208, "formation_energy_eV_per_atom": -0.137, "structure_is_from": "OQMD"}], "energy_above_that_mixture_meV_per_atom": 99}, "structure": {"cell": {"a": 6.946}, "sites": [["Ti", "4a", 0, 0, 0], ["Mo", "4c", 0.25, 0.25, 0.25], ["Mn", "16e", 0.6253, 0.6253, 0.6253]], "relaxed_in": "r²SCAN", "before_relaxation": {"source": "a calculated one from the Alexandria database", "space_group": "F-43m", "cell": {"a": 6.696}, "sites": [["Ti", "4a", 0, 0, 0], ["Mo", "4c", 0.25, 0.25, 0.25], ["Mn", "16e", 0.6262, 0.6262, 0.6262]]}}, "notes_on_the_results": {"notes": ["In its magnetic order, a distortion strains the crystal by up to 1.2% and shifts atoms by up to 0.05 Å, which is averaged out in the structure that is given."]}, "run_times": {"relaxation_and_ground_state": ["The learned potential PET-OMat, first guess at the structure, which DFT may not use (6 atoms): 10 s on 4 vCPUs (AMD EPYC).", "r²SCAN single point, 5 runs (6 atoms, spin-polarised): from 19 s (7×7×7 k-mesh, light settings) to 32 s (432 k-points, light settings) on 4 vCPUs (Intel Xeon), summing to 2.1 min.", "r²SCAN relaxation (6 atoms, 8×8×8 k-mesh, spin-polarised, 6 steps): 28 s on 4 vCPUs (Intel Xeon).", "r²SCAN relaxation, 6 runs (spin-polarised): from 15 s (12 atoms, 256 k-points, 6 steps) to 31 s (12 atoms, 256 k-points, 7 steps) on 16 vCPUs, summing to 2.1 min.", "r²SCAN single point, 25 runs: from 6 s (6 atoms, 432 k-points, light settings) to 60 s (12 atoms, 216 k-points, spin-polarised, light settings) on 4 vCPUs (Intel Xeon), summing to 10 min.", "r²SCAN single point, 4 runs (12 atoms, spin-polarised): from 7 s to 35 s (both of those: 216 k-points, light settings) on 16 vCPUs, summing to 83 s.", "r²SCAN single point with band energies (12 atoms, 500 k-points, bands at 214 k-points, spin-polarised): 47 s on 16 vCPUs (AMD EPYC).", "Together these used 2.0 vCPU-hours."]}}